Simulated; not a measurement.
{"material": "amorphous Ge₅Se₉₅", "family": "selector and phase-change alloys", "design": {"base": "Se", "second": "Ge", "second_percent": 5, "third": null, "third_percent": 0, "fourth": null, "fourth_percent": 0}, "nominal_atomic_percent": {"Ge": 5.0, "Se": 95.0}, "method": "One cell of this glass, which learned potentials quenched from the melt and DFT then relaxed. One cell's values scatter about the glass's. The melts were cooled under a load, which was chosen to bring six trial glasses near their measured densities. So fast a quench leaves more disorder than a real glass has, and the composition may really crystallise or unmix. VASP then calculated the cells in r²SCAN+rVV10 at one k-point, without spin. A cell counts as relaxed if no force is over 0.15 eV/Å. A learned potential proposes how the ions follow a strain or a field, and directions in which it slides are pinned. That can leave one cell's modulus a fifth too high. The moduli are Voigt's averages, an upper bound. Neighbours are counted within 0.4 Å of the sum of their covalent radii but not across four-membered rings, and their means are over the atoms. The mean bond length averages each kind of bond's median. The formation energy is from the elements' crystals and molecules, whose runs had their own cutoff and k-meshes, with no correction. The electrons' responses are plain r²SCAN's. The spectrum is of independent electrons on a finer mesh, with the empty bands raised by HSE06's shift. Tauc's line is fitted where α is 100,000 to 400,000 per cm. The index is at 1550 nm, from that spectrum alone. The index leaves out the defects' absorption, below the Tauc gap or under 0.25 eV in r²SCAN. A nearly gapless cell's index can be a fifth from the others'.", "check_against_measurements": {"summary": "Against measurements on chalcogenide films and glasses, this method's mean error, and its root-mean-square error in a change, were: density 3% low and 4% (32 cases, and 1 with no value); Young's modulus 14% low and 20% (32 cases); index 7% high and 11% (18 cases); dielectric constant κ 4% high and 24% (8 cases, and 2 with no value); Tauc gap 22% low and 29% (27 cases). Over amorphous materials of all sorts, they were 1% high and 2% for 50 bond lengths, and 1% high and 13% for 53 coordination numbers. Between like materials the Tauc gap did no better than predicting no change. There were too few cases to judge dielectric constant κ. No formation energy or thermal conductivity was compared.", "properties": {"density": {"bar": "met", "least_change_taken_as_resolved": "10%"}, "Young's modulus": {"bar": "missed, with an error in a change of 20%, against a bar of 13% and 44% for predicting no change", "least_change_taken_as_resolved": "22%"}, "refractive index": {"bar": "missed, with an error in a change of 11%, against a bar of 3.5% and 22% for predicting no change", "least_change_taken_as_resolved": "13%"}, "mean bond length": {"bar": "missed, with an error in a change of 2.7% among films, against a bar of 2% and 22% for predicting no change", "least_change_taken_as_resolved": "4%"}, "mean coordination number": {"bar": "missed, with an error in a change of 13% (15% among films), against a bar of 10% and 69% for predicting no change", "least_change_taken_as_resolved": "17%"}}, "failed": {"Tauc gap, between like materials": "an error in a change of 29%, against a bar of 9% and 24% for predicting no change"}}, "atoms_in_the_cell": {"Ge": 5, "Se": 95}, "density_g_per_cm3": 4.139, "youngs_modulus_gpa": 10.597, "mean_coordination": 2.1, "mean_bond_length_angstrom": 2.36, "formation_energy_ev_per_atom": 0.039, "bulk_modulus_gpa": 9.259, "shear_modulus_gpa": 4.047, "failures": [], "structure_from_the_learned_potential": {"cubic_cell_side_angstrom": 14.581, "positions_angstrom": {"Ge": [[14.576, 9.373, 4.15], [5.0, 3.951, 5.627], [5.543, 6.614, 3.349], [11.284, 8.819, 4.182], [2.977, 8.61, 4.664]], "Se": [[7.511, 2.099, 10.989], [11.24, 12.904, 7.888], [4.854, 3.414, 7.928], [7.846, 9.928, 10.091], [1.177, 7.362, 3.724], [14.146, 10.915, 9.089], [12.217, 0.165, 2.925], [10.7, 6.177, 7.536], [6.953, 8.019, 8.95], [7.934, 13.478, 9.348], [2.111, 2.792, 12.54], [3.53, 10.843, 11.284], [7.308, 6.295, 1.787], [9.295, 0.932, 1.462], [2.571, 2.794, 8.042], [0.815, 14.412, 14.417], [8.247, 13.787, 13.273], [14.36, 11.865, 11.221], [6.605, 11.585, 1.185], [0.148, 8.351, 11.123], [11.648, 2.692, 10.098], [13.478, 1.597, 7.047], [4.033, 8.144, 14.42], [1.668, 6.57, 10.961], [13.818, 3.861, 7.073], [6.207, 12.666, 13.738], [3.759, 5.155, 2.701], [8.138, 10.627, 4.336], [11.526, 7.118, 0.923], [6.718, 13.265, 2.845], [12.279, 5.761, 11.851], [2.324, 13.93, 6.557], [8.154, 14.285, 7.073], [10.066, 9.668, 9.505], [9.039, 8.481, 4.884], [2.015, 1.313, 3.858], [13.731, 13.652, 4.357], [2.62, 0.493, 8.557], [8.966, 2.785, 2.842], [8.29, 4.418, 11.464], [11.381, 10.771, 2.807], [11.903, 4.892, 6.063], [7.939, 8.543, 1.289], [0.603, 0.977, 12.348], [8.833, 4.813, 8.297], [7.558, 4.853, 13.541], [1.698, 8.259, 7.755], [1.188, 13.762, 3.238], [11.269, 3.628, 13.994], [10.656, 11.311, 14.019], [8.422, 3.41, 6.526], [10.434, 4.988, 1.045], [5.68, 13.542, 9.87], [12.072, 2.317, 3.749], [1.219, 10.135, 13.883], [13.61, 10.382, 2.158], [3.814, 7.995, 6.778], [11.685, 9.612, 12.971], [2.36, 2.253, 1.736], [13.587, 12.623, 7.619], [0.363, 8.162, 0.248], [9.02, 13.716, 2.944], [9.657, 12.412, 12.086], [13.475, 3.956, 11.062], [9.688, 1.454, 6.999], [10.318, 10.811, 7.427], [2.03, 6.689, 14.108], [5.908, 1.71, 12.556], [4.888, 5.455, 10.92], [13.557, 3.688, 2.376], [12.763, 7.447, 10.255], [12.285, 6.925, 3.144], [3.936, 2.294, 11.206], [3.013, 9.971, 0.836], [4.587, 11.465, 9.283], [4.152, 1.074, 0.925], [12.933, 9.215, 5.846], [4.977, 8.912, 3.414], [7.945, 8.827, 13.543], [13.455, 2.794, 0.305], [4.948, 7.704, 10.082], [4.868, 11.369, 5.961], [7.136, 11.204, 6.424], [1.844, 10.692, 4.834], [2.848, 4.549, 4.781], [6.365, 5.888, 5.477], [3.006, 13.75, 14.413], [5.779, 2.082, 4.358], [6.668, 3.192, 2.499], [5.135, 5.444, 13.195], [1.997, 12.637, 11.391], [4.383, 13.664, 5.444], [9.887, 7.875, 12.73], [1.325, 6.147, 8.614], [12.934, 0.97, 9.352]]}}, "structure_relaxed_by_dft": {"cubic_cell_side_angstrom": 14.668, "positions_angstrom": {"Ge": [[14.64, 9.375, 4.336], [5.087, 3.834, 5.649], [5.417, 6.475, 3.284], [11.367, 8.887, 4.477], [2.97, 8.509, 4.65]], "Se": [[7.417, 1.803, 11.518], [11.553, 12.859, 8.339], [5.066, 3.369, 7.983], [8.044, 9.925, 10.327], [1.031, 7.264, 4.016], [0.02, 11.062, 9.145], [12.06, 0.224, 2.934], [10.338, 6.054, 7.88], [7.0, 8.258, 8.93], [8.245, 13.899, 8.928], [2.04, 2.897, 12.437], [4.157, 11.439, 11.157], [7.232, 6.203, 1.731], [9.11, 0.901, 1.209], [2.784, 2.776, 8.122], [0.659, 14.56, 14.313], [7.77, 13.485, 13.156], [0.354, 12.086, 11.22], [6.521, 11.453, 1.429], [14.59, 8.234, 11.265], [11.63, 2.48, 10.059], [13.855, 1.989, 7.071], [4.301, 8.765, 13.971], [1.793, 6.714, 11.121], [13.802, 4.239, 7.505], [6.016, 12.051, 13.857], [3.545, 5.028, 2.843], [8.239, 10.628, 4.413], [11.655, 7.268, 1.277], [6.52, 13.413, 2.713], [12.026, 5.745, 11.64], [2.386, 13.923, 6.658], [8.569, 14.256, 6.579], [10.24, 9.566, 9.655], [9.096, 8.538, 5.129], [1.752, 1.229, 4.037], [13.434, 13.773, 4.479], [2.777, 0.474, 8.634], [8.758, 2.81, 2.504], [8.252, 4.131, 11.421], [11.428, 10.753, 3.007], [11.853, 5.16, 6.42], [7.965, 8.448, 1.42], [0.654, 0.995, 12.2], [8.572, 4.348, 8.104], [7.826, 4.95, 13.474], [2.028, 8.402, 7.94], [0.847, 13.771, 3.449], [11.136, 4.013, 14.193], [10.566, 11.469, 14.219], [8.735, 3.252, 6.088], [10.417, 5.224, 1.316], [5.927, 14.083, 9.132], [11.912, 2.414, 3.669], [1.024, 9.993, 13.78], [13.656, 10.285, 2.318], [3.996, 8.016, 6.736], [11.799, 9.774, 13.403], [1.863, 2.231, 1.922], [13.814, 12.657, 7.68], [0.9, 8.178, 0.62], [8.823, 13.892, 2.827], [9.514, 12.309, 12.189], [13.16, 3.73, 11.455], [10.086, 1.355, 6.53], [10.455, 10.873, 7.692], [2.74, 6.947, 14.526], [5.8, 1.835, 13.135], [5.045, 5.608, 11.009], [13.508, 3.675, 2.384], [12.941, 7.186, 10.002], [12.33, 6.937, 3.507], [4.048, 2.278, 11.477], [3.114, 10.563, 0.127], [4.949, 11.918, 8.979], [3.778, 1.295, 1.016], [13.059, 9.358, 6.098], [4.825, 8.75, 3.182], [8.112, 8.806, 13.764], [13.286, 3.002, 0.216], [5.069, 7.844, 10.133], [4.94, 11.377, 5.776], [7.187, 11.321, 6.447], [1.933, 10.648, 4.781], [2.877, 4.445, 5.034], [6.45, 5.753, 5.33], [2.838, 13.943, 14.653], [5.668, 1.975, 4.239], [6.425, 3.122, 2.347], [5.439, 5.703, 13.264], [2.485, 13.086, 11.263], [4.33, 13.647, 5.36], [10.127, 7.904, 13.122], [1.621, 6.265, 8.837], [13.111, 0.985, 9.199]]}}, "run_times": ["melt and quench on a learned NEP in LAMMPS, and an anneal on PET-MAD-S 1.6, 6 runs (100 atoms): 659 to 1,454 s each on 4 vCPUs (AMD EPYC, Intel Xeon).", "r²SCAN+rVV10 relaxation in VASP, 6 runs (100 atoms): 532 to 2,334 s each on 16 vCPUs (AMD EPYC, Intel Xeon).", "r²SCAN response to a field in VASP, 4 runs (100 atoms): 1,470 to 2,421 s each on 16 vCPUs (AMD EPYC, Intel Xeon).", "r²SCAN+rVV10 force constants in VASP, 4 runs (100 atoms): 501 to 752 s each on 16 vCPUs (AMD EPYC).", "r²SCAN+rVV10 elastic constants in VASP, 6 runs (100 atoms): 792 to 1,431 s each on 16 vCPUs (AMD EPYC, Intel Xeon).", "HSE06 levels in VASP, 4 runs (100 atoms): 128 to 249 s each on 16 vCPUs (AMD EPYC).", "r²SCAN optical spectrum in VASP, 4 runs (100 atoms): 661 to 989 s each on 16 vCPUs (AMD EPYC)."]}